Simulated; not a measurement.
{"formula": "CsSmCdSe3", "space_group": "Cmcm", "property": "relaxed structure and ground state", "method": {"name": "PBEsol", "program": "our DFT code", "in_general": "The crystal is relaxed with density functional theory in our DFT code, a plane-wave PAW code, using PBEsol, a GGA functional, with spin. DFT starts from a learned potential's guess (PET-MAD or PET-OMat) where that lies near the starting structure, and from the starting structure too where the guess goes far. A few collinear magnetic orders are tried wherever a moment survives, and the relaxation keeps the starting symmetry unless such an order lowers it. All this is at 0 K, for perfectly ordered crystals, without zero-point energy, spin–orbit coupling, a Hubbard U or long-range dispersion forces.", "caveats": ["Holding 4f in the core can leave false steps in formation energy against La and Lu, which keep it in the valence. We haven't measured them in PBEsol. A frozen 4f shell overstates the lanthanides' contraction. In our r²SCAN tests against measured cells, insulators' volumes were typically 2% too large with Pr or Nd and 1 to 2% too small with Dy to Tm, against 0.5% too large with Y, La or Lu.", "Our PAW files hold the 4f electrons of Sm in the core, as those of a trivalent ion, so its 4f moments and levels are left out unless a method treats that shell by name."]}, "notes": ["Sm is calculated as trivalent, with its 4f electrons held in the core, so their moment and levels are left out. Its PAW file is pslibrary's, regenerated by Quantum ESPRESSO 7.5's atomic code with an added f projector that was set by agreement with VASP.", "Holding 4f in the core can leave false steps in formation energy against La and Lu, which keep it in the valence. We haven't measured them in PBEsol. A frozen 4f shell overstates the lanthanides' contraction. In our r²SCAN tests against measured cells, insulators' volumes were typically 2% too large with Pr or Nd and 1 to 2% too small with Dy to Tm, against 0.5% too large with Y, La or Lu."], "values": {"volume_Å3_per_atom": 31.37, "density_g_per_cm3": 5.58, "formation_energy_eV_per_atom": -1.362, "band_gap_eV": 2.0, "least_direct_gap_eV": 2.0, "magnetic_order_without_4f_moments": "none"}, "structure": {"cell": {"a": 4.276, "b": 15.84, "c": 11.116}, "sites": [["Cs", "4c", 0, 0.2548, 0.25], ["Sm", "4a", 0, 0, 0], ["Cd", "4c", 0, 0.538, 0.25], ["Se", "4c", 0, 0.9367, 0.25], ["Se", "8f", 0, 0.3786, 0.5495]], "relaxed_in": "PBEsol", "starting_structure": "a measured one from the Crystallography Open Database", "before_relaxation": {"space_group": "Cmcm", "cell": {"a": 4.3, "b": 15.779, "c": 11.201}, "sites": [["Cs", "4c", 0, 0.2575, 0.25], ["Sm", "4a", 0, 0, 0], ["Cd", "4c", 0, 0.5407, 0.25], ["Se", "4c", 0, 0.9397, 0.25], ["Se", "8f", 0, 0.3783, 0.5488]]}}, "measured": ["Measured at 153 K: a = 4.300 Å, b = 15.779 Å and c = 11.201 Å (Mitchell et al., Inorganic Chemistry, 2003; COD 4313791). The relaxed volume is 0.9% smaller. In the measured cell, the relaxed fractional coordinates put every atom within 0.05 Å of its measured place."], "notes_on_the_results": {"notes": ["Relaxed CsSmCdSe₃: space group Cmcm, 12 atoms in the primitive cell, 31.37 Å³ per atom, 5.58 g/cm³", "Neighbours: Cs has 8 Se (2 at 3.59, 4 at 3.74 and 2 at 3.86 Å). Sm has 6 Se (4 at 2.93 and 2 at 2.95 Å) [SmSe₆ octahedron, angles 86 to 94°]. Cd has 4 Se (2 at 2.59 and 2 at 2.67 Å) [CdSe₄ tetrahedron, angles 106 to 119°]. Se1 has 2 Cd at 2.67 Å (106° apart), 2 Sm at 2.95 Å and 2 Cs at 3.59 Å. Se2 has 1 Cd at 2.59 Å, 2 Sm at 2.93 Å and 3 Cs (2 at 3.74 and 1 at 3.86 Å). The shortest Sm–Cd distance is 3.56 Å.", "Formation energy: −1.362 eV per atom, from bcc Cs (space group Im-3m), rhombohedral Sm (space group R-3m), hcp Cd (space group P6_3/mmc) and trigonal Se (space group P3_121).", "Magnetism: no moments survive from a start with parallel spins. Sm's 4f moment is left out, since its 4f electrons are held in the core.", "Band gap (PBEsol): 2.00 eV, direct, at Γ."]}, "run_times": {"this_calculation": ["Our DFT code, PBEsol single point, 2 runs (12 atoms): 14 s (24 k-points, spin-polarised) and 15 s (120 k-points) on 4 vCPUs (AMD EPYC).", "Our DFT code, PBEsol relaxation (12 atoms, 24 k-points, 6 steps): 31 s on 4 vCPUs (AMD EPYC).", "Our DFT code, PBEsol single point with band energies, 2 runs (12 atoms, 24 k-points): 15 s (bands at 4 k-points) and 18 s (bands at 49 k-points) on 4 vCPUs.", "Together these used 6.2 vCPU-minutes."]}}